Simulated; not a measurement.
{"material": "MoSSe (S–Mo–Se from the bottom) on WSe₂, antiparallel", "series": ["One layer on WSe₂, antiparallel, on a common lattice: the upper layer changes", "MoSSe (S–Mo–Se from the bottom) on one layer, antiparallel, on a common lattice: the lower layer changes"], "method": "Plane-wave PAW DFT in VASP, with static nuclei and a dipole correction, for a free-standing stack. It's relaxed in r²SCAN+rVV10 at 380 eV and 12×12 k-points, and again in each of rev-vdW-DF2, optB86b-vdW and LDA, on that method's own lattice. The layers are strained to one lattice, at which their tensions cancel, so there is no moiré. HSE06-D3(BJ) gives single points on the r²SCAN+rVV10 structures, at 350 eV and 9×9 k-points. The RPA is a single point on PBEsol's orbitals at the r²SCAN+rVV10 structures, at 350 eV and 6×6 k-points in a cell 21 Å high, extrapolated from a response of up to 150 eV, without its long-wave term. Levels are generalised Kohn–Sham ones, on the mesh and the lines of symmetry, or for HSE06 on its mesh and at the main method's edges and valleys. Spin–orbit coupling is left out unless it's named, and starts with spin were tried in r²SCAN+rVV10. Each layer's type of structure is assumed, and it may never have been made in that form. The whole upper layer is shifted along the cell's long diagonal, and at each shift only its mean place in the plane is held. Each stacking keeps its symmetry, which in the hollows is threefold. Barriers and stresses are read from a Fourier series through those energies and slopes. Real bilayers switch by moving their walls, so the barrier gives no coercive field. The FFT grids are set by hand, so that compared runs share them, and VASP warns wherever one is under its accurate size.", "definitions": "In the eclipsed stacking the facing anions lie over each other, and the hollow ones are a third and two thirds of the cell's long diagonal from it. A stacking's letters are its planes' sites from the bottom, with capitals for the anions and a space between layers. Two layers are parallel if the sites run the same way from the first plane of each to its second. The binding energy is against the layers alone on the same lattice, per area of one interface, and a spacing is between the facing planes of atoms. The potential's step is the electrostatic potential in the vacuum above less that below, and so is positive where the dipole points up. An electron's vacuum level is that much higher below than above. The polarisation is the dipole per area, which is ε₀ times the step. The moved electrons are those that cross the middle of a gap as the layers are put together.", "known_errors": ["Against measurements, r²SCAN+rVV10's mean absolute error, as a share of their mean, is 16% for the steps of BN's and four dichalcogenides' parallel stacks of 2 to 6 layers (chiefly Wang et al., arXiv:2108.07659, and Cao et al., arXiv:2407.20303; 14 values, mostly too low; 18% in changes between like cases, with 13 of 16 the right way; mark met); 2.8% for a BN bilayer's steps up to 1.7 GPa (arXiv:2609.30491; 5 values, mostly too high; 13% in changes between like cases, with 10 of 10 the right way; mark met); 6% for the splittings at K between the layers of WSe₂ (2 values; 36% in changes between like cases, with 1 of 1 the right way; mark met); 7% for bilayers' shear modes (10 values, mostly too low; 29% in changes between like cases, with 4 of 4 the right way; mark met); 6% for their breathing modes (7 values, mostly too low; 48% in changes between like cases, with 5 of 5 the right way; mark met); 51% for a shear wall's width in WS₂ (Weston et al., arXiv:1911.12664, who don't define it; 1 value, too high; mark missed); 0.3% for hexagonal layers' lattice constants, against their bulk crystals' (11 values, mostly too high; 2.2% in changes between like cases, with 53 of 53 the right way; mark met); 1.6% for the distances between layers' middles, against their bulk crystals' (13 values, mostly too high; 3.4% in changes between like cases, with 67 of 67 the right way; mark met). The marks are our own, and were set beforehand.", "Barriers and binding energies weren't checked against measurements. In an early sample of these bilayers, the bridge's energy differs from the RPA's by 6% (40 cases, and 30% at worst) in r²SCAN+rVV10, and by 77% (40 cases, mostly above, and 124% at worst) in HSE06-D3(BJ). Neither the RPA nor HSE06-D3(BJ) has its own spacings, on which that energy depends steeply.", "The LDA has no long-range dispersion. Its binding energies in an early sample of bilayers differ from r²SCAN+rVV10's by 34% (144 cases, mostly below, and 50% at worst).", "In an early sample, Quantum ESPRESSO differs from VASP by 7% (47 cases, mostly below, and at worst −9.9 against +1.9 mV) in the step, and 11% (56 cases, mostly below, and 18% at worst) in the bridge's energy. Each such percentage is the sum of the differences' sizes over the sum of the values'. A later case can differ by more than the sample's worst.", "A Janus layer's own step differs between the codes through Quantum ESPRESSO's potentials, which were made for PBE. In one MoSSe layer its step is 11% under VASP's with PseudoDojo's and 5% over with SG15's, while harder potentials move VASP's by under 2%.", "Band edges and gaps weren't checked against measurements. These methods' gaps, HSE06's included, are usually under a free layer's quasiparticle gap."], "layers_from_the_bottom": [{"layer": "WSe₂", "structure": "trigonal prismatic (H)", "r²SCAN+rVV10": {"own_lattice_constant_A": 3.303, "strain_percent": -1.04, "size_of_its_own_step_V": 0.0}}, {"layer": "MoSSe (S–Mo–Se from the bottom)", "structure": "trigonal prismatic (H)", "r²SCAN+rVV10": {"own_lattice_constant_A": 3.236, "strain_percent": 1.03, "size_of_its_own_step_V": 0.732}}], "symmetry": "The two hollow stackings aren't related by symmetry, so they can differ in energy, and their dipoles needn't be opposite.", "lattice_constant_A": {"r²SCAN+rVV10": 3.269, "rev-vdW-DF2": 3.263, "optB86b-vdW": 3.26, "LDA": 3.216}, "binding_energy_in_the_lower_hollow_meV_per_A2": {"r²SCAN+rVV10": 21.92, "LDA": 13.61}, "stackings": {"first hollow": {"sites": "AbA BaB", "spacing_A": {"r²SCAN+rVV10": 3.178, "rev-vdW-DF2": 3.09, "optB86b-vdW": 3.105, "LDA": 2.977}, "potential's_step_mV": {"r²SCAN+rVV10": 621.1, "rev-vdW-DF2": 599.7, "optB86b-vdW": 607.0, "LDA": 556.6, "HSE06-D3(BJ)": 693.2}, "upward_force_left_on_the_upper_layer_eV_per_A_per_cell": {"HSE06-D3(BJ)": -0.147}, "electrons_moved_up_1e12_per_cm2": {"r²SCAN+rVV10": [3.39]}, "shear_mode_of_rigid_layers_per_cm": {"r²SCAN+rVV10": 16.8, "rev-vdW-DF2": 17.7, "optB86b-vdW": 17.4, "LDA": 19.9}, "breathing_mode_of_rigid_layers_per_cm": {"r²SCAN+rVV10": 30.1, "rev-vdW-DF2": 31.3, "optB86b-vdW": 30.7, "LDA": 32.5}, "gap_eV": {"r²SCAN+rVV10": 0.691, "rev-vdW-DF2": 0.674, "rev-vdW-DF2 with spin–orbit coupling": 0.444, "optB86b-vdW": 0.672, "LDA": 0.802, "HSE06": 0.941}, "valence_and_conduction_edges_against_the_vacuum_above_eV": {"r²SCAN+rVV10": [-4.689, -3.999], "rev-vdW-DF2": [-4.689, -4.015], "rev-vdW-DF2 with spin–orbit coupling": [-4.464, -4.02], "optB86b-vdW": [-4.628, -3.956], "LDA": [-4.744, -3.942], "HSE06": [-4.756, -3.816]}, "their_places": {"r²SCAN+rVV10": ["K, with 100% and 0% on the layers from the bottom", "K, with 0% and 100% on the layers from the bottom"], "rev-vdW-DF2 with spin–orbit coupling": ["K, with 99% and 1% on the layers from the bottom", "K, with 0% and 100% on the layers from the bottom"], "HSE06": ["K, with 100% and 0% on the layers from the bottom", "K, with 0% and 100% on the layers from the bottom"]}}, "second hollow": {"sites": "AbA CbC", "energy_over_the_first_hollow_meV_per_cell": {"r²SCAN+rVV10": 16.74, "optB86b-vdW": 17.31, "LDA": 28.07, "HSE06-D3(BJ)": 20.5, "RPA@PBEsol": 16.92}, "spacing_A": {"r²SCAN+rVV10": 3.229, "rev-vdW-DF2": 3.136, "optB86b-vdW": 3.157, "LDA": 3.056}, "potential's_step_mV": {"r²SCAN+rVV10": 605.8, "rev-vdW-DF2": 578.9, "optB86b-vdW": 588.1, "LDA": 537.9, "HSE06-D3(BJ)": 681.8}, "upward_force_left_on_the_upper_layer_eV_per_A_per_cell": {"HSE06-D3(BJ)": -0.137}, "electrons_moved_up_1e12_per_cm2": {"r²SCAN+rVV10": [3.87]}, "shear_mode_of_rigid_layers_per_cm": {"r²SCAN+rVV10": 13.1, "rev-vdW-DF2": 13.9, "optB86b-vdW": 13.5, "LDA": 13.8}, "breathing_mode_of_rigid_layers_per_cm": {"r²SCAN+rVV10": 26.9, "rev-vdW-DF2": 27.5, "optB86b-vdW": 27.1, "LDA": 25.8}, "gap_eV": {"r²SCAN+rVV10": 0.692, "rev-vdW-DF2": 0.677, "rev-vdW-DF2 with spin–orbit coupling": 0.444, "optB86b-vdW": 0.674, "LDA": 0.835, "HSE06": 0.94}, "valence_and_conduction_edges_against_the_vacuum_above_eV": {"r²SCAN+rVV10": [-4.695, -4.003], "rev-vdW-DF2": [-4.697, -4.02], "rev-vdW-DF2 with spin–orbit coupling": [-4.469, -4.025], "optB86b-vdW": [-4.635, -3.961], "LDA": [-4.784, -3.949], "HSE06": [-4.759, -3.819]}, "their_places": {"r²SCAN+rVV10": ["K, with 100% and 0% on the layers from the bottom", "K, with 0% and 100% on the layers from the bottom"], "rev-vdW-DF2 with spin–orbit coupling": ["K, with 99% and 1% on the layers from the bottom", "K, with 0% and 100% on the layers from the bottom"], "HSE06": ["K, with 100% and 0% on the layers from the bottom", "K, with 0% and 100% on the layers from the bottom"]}}, "bridge": {"sites": "midway between the hollows", "energy_over_the_first_hollow_meV_per_cell": {"r²SCAN+rVV10": 21.23, "LDA": 29.16, "HSE06-D3(BJ)": 34.46, "RPA@PBEsol": 22.31}, "spacing_A": {"r²SCAN+rVV10": 3.3, "LDA": 3.132}, "potential's_step_mV": {"r²SCAN+rVV10": 623.7, "LDA": 562.8, "HSE06-D3(BJ)": 697.3}, "upward_force_left_on_the_upper_layer_eV_per_A_per_cell": {"HSE06-D3(BJ)": -0.135}}, "eclipsed": {"sites": "AbA AcA", "energy_over_the_first_hollow_meV_per_cell": {"r²SCAN+rVV10": 72.73, "optB86b-vdW": 72.52, "LDA": 73.78, "HSE06-D3(BJ)": 127.94}, "spacing_A": {"r²SCAN+rVV10": 3.746, "rev-vdW-DF2": 3.663, "optB86b-vdW": 3.672, "LDA": 3.659}, "potential's_step_mV": {"r²SCAN+rVV10": 666.9, "rev-vdW-DF2": 653.3, "optB86b-vdW": 661.5, "LDA": 626.9, "HSE06-D3(BJ)": 735.8}, "upward_force_left_on_the_upper_layer_eV_per_A_per_cell": {"HSE06-D3(BJ)": -0.109}}}, "sliding_between_the_hollows": {"change_in_the_step_from_the_first_to_the_second_mV": {"r²SCAN+rVV10": -15.3, "rev-vdW-DF2": -20.8, "optB86b-vdW": -18.9, "LDA": -18.7, "HSE06-D3(BJ)": -11.5}, "half_the_change_in_polarisation_pC_per_m": {"r²SCAN+rVV10": 0.068, "rev-vdW-DF2": 0.092, "optB86b-vdW": 0.083, "LDA": 0.083, "HSE06-D3(BJ)": 0.051}, "methods_agree_on_that_change's_sign": "yes", "methods_agree_on_the_lower_hollow": "yes", "barrier_from_the_lower_hollow_meV_per_cell": {"r²SCAN+rVV10": 22.68, "LDA": 32.68}, "barrier_from_the_lower_hollow_meV_per_A2": {"r²SCAN+rVV10": 2.451, "LDA": 3.649}, "barrier_from_the_higher_hollow_meV_per_cell": {"r²SCAN+rVV10": 5.95, "LDA": 4.61}, "largest_shear_stress_out_of_the_lower_hollow_MPa": {"r²SCAN+rVV10": 541.0, "optB86b-vdW": 566.0, "LDA": 762.0}}, "r²SCAN+rVV10_along_the_long_diagonal": {"shift_from_the_eclipsed_stacking_A": [0.0, 0.944, 1.887, 2.359, 2.831, 3.303, 3.774, 4.718], "energy_meV_per_cell": [72.73, 46.1, 0.0, 9.94, 21.23, 21.33, 16.74, 49.65], "spacing_A": [3.746, 3.508, 3.178, 3.23, 3.3, 3.275, 3.229, 3.526], "potential's_step_mV": [666.9, 647.2, 621.1, 623.3, 623.7, 614.0, 605.8, 644.7]}, "second_code": {"method": "rev-vdW-DF2 in Quantum ESPRESSO, with PseudoDojo's norm-conserving potentials at 90 Ry, on VASP's structures", "bridge's_energy_over_the_first_hollow_meV_per_cell": {"Quantum ESPRESSO": 21.04}, "first_hollow's_step_mV": {"VASP": 599.7, "Quantum ESPRESSO": 539.1}}, "r²SCAN+rVV10_structure_in_the_first_hollow": {"cell_A": [[2.8308, -1.6344, 0.0], [2.8308, 1.6344, 0.0], [0.0, 0.0, 24.0]], "fractional_positions": {"Se": "0.0000 0.0000 0.2971; 0.0000 0.0000 0.4371; 0.3333 0.3333 0.7029", "W": "0.3333 0.3333 0.3671", "S": "0.3333 0.3333 0.5696", "Mo": "0.0000 0.0000 0.6328"}}, "run_times": ["rev-vdW-DF2 single point in Quantum ESPRESSO, 3 runs (6 atoms): 327 to 367 s each on 16 vCPUs (AMD EPYC, Intel Xeon)."]}